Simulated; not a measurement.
{"film": "amorphous In–Ga–Zn oxide (In:Ga:Zn = 2:2:1)", "defect": "one added H", "method": "Plane-wave PAW DFT in VASP 6.6.1, with the potentials In_d, Ga_d_GW, Zn, O and H, at 450 eV, in a periodic amorphous cell of about 72 metal atoms, made self-consistent at the one k-point (¼, ¼, ¼). Each run begins with a rough one in PBEsol, which in a charged cell gives a BRMIX warning, as it starts from neutral atoms. Every run is a single point at a structure that r²SCAN relaxed in our DFT code, in a cell that a learned potential had quenched. A defect's structure is a minimum from a search about one site. It needn't be the lowest there, nor its charge the stable one. The cell has one defect for about 100 O, and a uniform background cancels any charge. Its O are matched to the perfect film's by the least movement, which also names any vacant site, and a distance from the defect is from the nearest of that site and its H. The O K edge is the absorption of X-rays by one O's 1s electron, in the dipole approximation, as the mean of three polarisations. The cell is made self-consistent, without spin, with a whole 1s electron or half of one taken from that O and from the cell, in the meta-GGA r²SCAN or LAK. With that density held, the empty levels are found at four special k-points. A line's energy is its level, plus the cost in total energy of the whole hole in the same functional, plus one constant for each method, which puts crystalline ZnO's highest peak at 537.6 eV, the median of seven published spectra, which span 1.1 eV. Lines are Gaussians, 1 eV wide at half height, and there are no vibrations or excitations of a second electron. Everything is for 528 to 548 eV. The edge is where the cross-section first reaches 0.25 Mb, the mean energy is weighted by it, and a peak is a maximum that stands out by 3% of the highest. An initial-state shift is the depth of r²SCAN's 1s level with no hole, less the mean in the perfect cell. For that, the levels of the half of the atoms that lie furthest from the defect are aligned with the perfect cell's. The O is the hydroxyl's, or at a vacancy the one within 4 Å whose level the vacancy changes most, up or down. It's compared with the O at the same site of the perfect film. A film's spectrum would be the mean over all its O. The initial-state shifts aren't corrected for the charged defect's periodic images or background. In, Ga and Zn count as bonded to O within 2.65, 2.35 and 2.5 Å, and to H within 2.45, 2.2 and 2.25, and H to O within 1.3.", "film's_making": "The film is modelled by 8 cubic, periodic and stoichiometric cells of 168 atoms, with no surface and no hydrogen of their own. A learned potential cooled each from a melt, at 10 K/ps from 1,900 to 700 K, at no pressure. r²SCAN relaxed the cells to zero pressure, though a cube keeps a shear stress of about 1 GPa, and aged them: it put a vacancy (neutral, and +2) or a proton at each O, or a hydride beside each metal atom, relaxed, undid that and relaxed again, and kept any form that was over 0.04 eV lower with no O–O or metal–metal bond. A wider search can still find lower ones. A sputtered or ALD film isn't made so, and its structure may differ.", "known_errors": "At three sites in r²SCAN with a whole hole, a 3×3×3 mesh in place of the four k-points changed the cross-section by 1% on average, and moved the edge and peaks by at most 0.1 eV, though a faint peak can come or go. No larger cell was tried, and no second code has repeated a spectrum.", "lab_check": "Six measured peaks of crystalline β-Ga₂O₃, In₂O₃ and Mg(OH)₂ were compared with our nearest ones. On the scale that we had fixed beforehand, from the highest peaks of ZnO and MgO, r²SCAN's with a whole hole were 1.0 eV off on average, or 30% of the peaks' spacing, which misses our bar of 15%. That matched different peaks of MgO, so after seeing the spectra we set the scale here on ZnO alone. On it the miss is 0.5 eV (15%) with a whole hole in either functional, which is no fresh test. Half a hole does as well on the oxides, but gives no separate first peak in the hydroxide. The heights weren't checked, and we found no measured spectrum of a film like these or of a defect.", "series": "O K edges: added H atoms in amorphous In–Ga–Zn oxide (In:Ga:Zn = 2:2:1)", "cell": {"name": "cell 5, site 90", "atoms_with_no_defect": "In28 Ga28 Zn14 O98", "side_Å": 12.82, "film's_density_g/cm³": 5.88}, "charge": "+1", "hydrogen_is": "a hydroxyl", "atoms_within_4_Å_of_the_defect_or_described_below,_by_their_numbers_in_this_cell,_xyz_in_Å": "H 168: 0.00 0.00 0.00; O 154: 0.75 -0.24 0.59; O 102: -1.04 0.63 -1.19; Zn 62: 1.52 1.59 0.73; Zn 60: -0.76 -1.08 -2.12; In 12: 0.16 -0.70 2.61; O 106: 1.50 2.02 -1.27; Ga 36: -0.21 2.03 -1.99; O 80: 0.03 2.52 1.47; Ga 45: -2.91 -0.01 -0.89; O 81: -2.24 -1.76 -1.13; Zn 56: 2.14 0.14 -2.21; O 90: -1.64 -1.91 1.88; O 147: -2.99 0.82 0.80; Ga 52: -1.78 2.13 1.66; O 167: 1.03 -1.67 -2.58; Zn 61: -1.57 -2.98 0.24; O 76: -1.54 0.64 2.96; O 156: 3.36 -0.47 -0.81; O 145: 1.71 -2.09 2.38; Ga 29: -2.89 -0.53 2.17; In 11: 3.23 -1.28 1.13; O 96: 0.21 -3.69 -0.07; O 104: 3.35 1.46 1.21; O 130: 1.56 0.62 3.51", "about_this_form": ["The film doesn't go back once this defect is undone, so its changes include a lasting rearrangement."], "O": "atom 154", "is": "a hydroxyl's O", "neighbours_(and_how_many_O_each_metal_has)": "Zn at 1.99 Å (4 O), In at 2.15 Å (6 O); H at 0.986 Å", "from_the_defect_Å": 0.99, "in_the_perfect_film": "Zn at 1.96 Å (4 O), Zn at 1.97 Å (4 O), In at 2.18 Å (6 O), In at 2.23 Å (5 O)", "moved_from_there_Å": 0.29, "initial-state_shift_in_r²SCAN_eV": 0.06, "of_which_the_change_from_the_perfect_film_eV": 0.23, "absorption_in_the_perfect_film": {"cross-section_in_Mb_at_every_0.5_eV_from_528_eV": {"r²SCAN, whole hole": "0.00 0.00 0.00 0.00 0.00 0.01 0.03 0.09 0.23 0.47 0.77 0.95 0.97 0.87 0.74 0.81 0.91 0.92 0.87 0.83 0.81 0.74 0.64 0.61 0.59 0.52 0.47 0.43 0.38 0.32 0.27 0.25 0.25 0.25 0.28 0.31 0.33 0.35 0.35 0.36 0.37", "r²SCAN, half a hole": "0.00 0.00 0.00 0.00 0.01 0.03 0.08 0.16 0.28 0.46 0.69 0.90 0.98 0.82 0.73 0.84 1.02 1.10 1.06 1.02 1.00 0.94 0.89 0.85 0.75 0.67 0.64 0.57 0.49 0.40 0.34 0.33 0.31 0.31 0.34 0.36 0.38 0.39 0.39 0.40 0.40", "LAK, whole hole": "0.00 0.00 0.00 0.00 0.00 0.01 0.04 0.10 0.24 0.47 0.77 0.94 0.95 0.86 0.74 0.81 0.89 0.88 0.82 0.79 0.77 0.70 0.61 0.57 0.56 0.51 0.46 0.42 0.37 0.32 0.27 0.25 0.24 0.24 0.27 0.31 0.33 0.35 0.34 0.35 0.36"}, "peaks_in_eV_(and_Mb)": {"r²SCAN, whole hole": "533.8 (0.97), 536.3 (0.92)", "r²SCAN, half a hole": "533.9 (0.98), 536.5 (1.10)", "LAK, whole hole": "533.8 (0.95), 536.1 (0.89)"}, "edge_eV": {"r²SCAN, whole hole": 532.04, "r²SCAN, half a hole": 531.91, "LAK, whole hole": 532.02}, "mean_energy_eV": {"r²SCAN, whole hole": 538.33, "r²SCAN, half a hole": 538.56, "LAK, whole hole": 538.31}}, "absorption_with_the_defect": {"cross-section_in_Mb_at_every_0.5_eV_from_528_eV": {"r²SCAN, whole hole": "0.00 0.00 0.00 0.00 0.00 0.00 0.00 0.01 0.03 0.08 0.18 0.33 0.48 0.58 0.67 0.74 0.85 0.99 0.99 0.95 1.00 1.19 1.43 1.35 1.01 0.77 0.67 0.55 0.43 0.37 0.32 0.30 0.29 0.28 0.30 0.34 0.36 0.38 0.37 0.37 0.37", "r²SCAN, half a hole": "0.00 0.00 0.00 0.00 0.00 0.00 0.01 0.02 0.06 0.12 0.20 0.29 0.38 0.53 0.60 0.54 0.62 0.76 0.86 0.87 0.83 0.88 1.06 1.30 1.40 1.38 1.26 1.02 0.79 0.62 0.53 0.48 0.43 0.41 0.41 0.41 0.42 0.43 0.44 0.42 0.43", "LAK, whole hole": "0.00 0.00 0.00 0.00 0.00 0.00 0.00 0.01 0.02 0.07 0.16 0.29 0.45 0.57 0.66 0.76 0.86 1.00 1.02 0.95 0.96 1.12 1.38 1.36 1.02 0.75 0.64 0.55 0.43 0.36 0.32 0.30 0.29 0.29 0.29 0.32 0.35 0.38 0.38 0.37 0.36"}, "peaks_in_eV_(and_Mb)": {"r²SCAN, whole hole": "536.7 (1.01), 539.1 (1.45)", "r²SCAN, half a hole": "534.9 (0.61), 537.2 (0.88), 540.1 (1.40)", "LAK, whole hole": "536.8 (1.04), 539.2 (1.42)"}, "edge_eV": {"r²SCAN, whole hole": 533.25, "r²SCAN, half a hole": 533.29, "LAK, whole hole": 533.36}, "mean_energy_eV": {"r²SCAN, whole hole": 539.38, "r²SCAN, half a hole": 540.05, "LAK, whole hole": 539.4}}, "change_from_the_perfect_film_eV": {"edge": {"r²SCAN, whole hole": 1.21, "r²SCAN, half a hole": 1.39, "LAK, whole hole": 1.34}, "mean energy": {"r²SCAN, whole hole": 1.04, "r²SCAN, half a hole": 1.49, "LAK, whole hole": 1.09}}, "run_times": ["r²SCAN ground state, with core levels and field gradients, in VASP, 2 runs (168 to 169 atoms): 591 to 788 s each on 16 vCPUs (AMD EPYC, Intel Xeon).", "r²SCAN single point with a core hole, and its absorption at that density, in VASP, 2 runs (168 to 169 atoms): 1,994 to 2,025 s each on 16 vCPUs (Intel Xeon).", "r²SCAN single point with half a core hole, and its absorption at that density, in VASP, 2 runs (168 to 169 atoms): 2,087 to 2,439 s each on 16 vCPUs (Intel Xeon).", "LAK single point with a core hole, and its absorption at that density, in VASP, 2 runs (168 to 169 atoms): 2,040 to 6,331 s each on 16 vCPUs (AMD EPYC).", "LAK ground state, with core levels and field gradients, in VASP, 2 runs (168 to 169 atoms): 899 to 959 s each on 16 vCPUs (AMD EPYC)."]}